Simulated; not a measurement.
{"formula": "La3Cu2Zn7", "space_group": "R-3m", "property": "plasma frequency and Fermi velocity", "method": {"name": "r²SCAN", "program": "The DFT code and BoltzTraP2 26.3.1", "known_error": "In our tests on 28 metals, its plasma frequencies missed the measured ones by 13% in the median and were mostly too high, most of all in the magnets Fe and FeSn, at 1.7 and 2.6 times the measured."}, "notes": ["BoltzTraP2 interpolated the bands from 1794 irreducible k-points. The sums over the Fermi surface are at 300 K, without spin–orbit coupling. The plasma frequency is Drude's, unscreened. All electrons are taken to have one mean free path λ, which isn't calculated. Correlations that make electrons heavier are left out."], "structure": {"cell": {"a": 5.471, "c": 26.184}, "sites": [["La", "3a", 0, 0, 0], ["La", "6c", 0, 0, 0.1471], ["Cu", "6c", 0, 0, 0.334], ["Zn", "3b", 0, 0, 0.5], ["Zn", "18h", 0.1673, 0.8327, 0.2562]], "relaxed_in": "r²SCAN", "starting_structure": "a calculated one from the Alexandria database"}, "values": {"plasma_frequency_eV": 3.76, "rms_fermi_velocity_1e5_m_per_s": 4.24, "resistivity_times_mean_free_path_1e-16_ohm_m2": 15.6, "lowest_plasma_frequency_eV": 3.67, "highest_plasma_frequency_eV": 3.94, "resistivity_times_mean_free_path_along_best_axis_1e-16_ohm_m2": 14.6, "resistivity_times_mean_free_path_along_worst_axis_1e-16_ohm_m2": 16.1}, "ground_state": {"method": "r²SCAN", "program": "dft", "energy_above_hull_meV_per_atom": 57, "magnetic_order": "none"}, "notes_on_the_results": {"notes": ["The plasma frequency is 3.67 eV in the ab plane and 3.94 along c, with a root mean square of 3.76. On their own k-mesh, these sums have 0.57 states per eV and atom at the Fermi level.", "The resistivity times λ is 16.1 × 10⁻¹⁶ Ω m² in the ab plane and 14.6 along c, with a harmonic mean of 15.6."]}, "run_times": {"this_property": ["r²SCAN single point with band energies (12 atoms, 196 k-points, bands at 48 k-points): 24 s on 4 vCPUs (AMD EPYC).", "r²SCAN single point with band energies, 9 runs (12 atoms, 196 k-points): from 10 s (bands at 98 k-points) to 42 s (bands at 897 k-points) on 16 vCPUs (AMD EPYC), summing to 4.1 min.", "BoltzTraP2, band interpolation and Boltzmann transport, 5 runs (12 atoms, 8 bands): from 3 s (48 irreducible k-points) to 31 s (1,794 irreducible k-points) on 4 vCPUs (AMD EPYC), summing to 48 s.", "Together these used 71 vCPU-minutes."]}}